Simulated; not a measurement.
{"formula": "Yb2Pd2Cd", "space_group": "P4/mbm", "property": "relaxed structure and formation energy", "method": {"name": "r²SCAN", "program": "our DFT code", "known_error": "On alloys and other crystals with few anions or none in our tests, it missed measured formation enthalpies by 0.05 eV per atom and volumes by 1.5% on average."}, "notes": ["A learned potential took the relaxation's first steps, and DFT finished it. No distortion of lower symmetry was looked for, except any that an order of spins or orbitals brings, so the crystal may be unstable against one.", "The hull is built from a list of measured and predicted phases of these elements, in the same method. Most of those were relaxed by a learned potential and then loosely by DFT, which in a few left the potential's cell as it was.", "In our tests the cohesive energies of 22 transition metals missed by 0.4 eV per atom on average, and a compound carries its elements' errors in proportion.", "The states at the Fermi level are averaged over about 0.1 eV.", "The formation energy is relative to fcc Yb, fcc Pd (ferromagnetic in r²SCAN, unlike the real metal; the moments lower that metal by about 10 meV per Pd atom) and hcp Cd.", "r²SCAN binds trivalent Yb too weakly, by about 0.6 eV for each Yb atom beyond its usual error, and divalent YbCl₂ by 0.4, in our tests against measurement. It also puts Yb's filled 4f levels too high, which narrows the gap of a compound of divalent Yb or closes it."], "caution": "Some of these results are doubtful; see the notes after them.", "values": {"formation_energy_eV_per_atom": -0.749, "energy_above_hull_meV_per_atom": 5, "cohesive_energy_eV_per_atom": 3.41, "band_gap_eV": 0.0, "states_at_fermi_level_per_eV_per_atom": 0.99, "unenhanced_sommerfeld_coefficient_mJ_per_K2_per_mol_of_atoms": 2.33, "density_g_per_cm3": 10.26, "volume_Å3_per_atom": 21.74, "magnetic_order": "none", "kind_of_order_is_decided_in_this_method": false, "list_of_orders": [{"order": "no moments", "energy_meV_per_magnetic_atom": -2.4}, {"order": "spins opposed in none of the Yb–Yb pairs at 3.59 Å, all at 3.83 Å, half at 3.96 Å and all at 5.61 Å (0.3 μB on Yb)", "energy_meV_per_magnetic_atom": -0.6}, {"order": "spins opposed in none of the Yb–Yb pairs at 3.59 Å, all at 3.83 Å, none at 3.96 Å and none at 5.61 Å (0.3 μB on Yb)", "energy_meV_per_magnetic_atom": -0.6}, {"order": "spins opposed in none of the Yb–Yb pairs at 3.59 Å, all at 3.83 Å, all at 3.96 Å and none at 5.61 Å (0.3 μB on Yb)", "energy_meV_per_magnetic_atom": -0.5}, {"order": "spins opposed in all of the Yb–Yb pairs at 3.59 Å, all at 3.83 Å, half at 3.96 Å and none at 5.61 Å (0.3 μB on Yb)", "energy_meV_per_magnetic_atom": -0.4}, {"order": "parallel spins (0.3 μB on Yb)", "energy_meV_per_magnetic_atom": 0}], "formation_energy_with_spin_orbit_eV_per_atom": -0.771, "band_gap_with_spin_orbit_eV": 0.0, "states_at_fermi_level_with_spin_orbit_per_eV_per_atom": null, "dimensions_of_bonding": 3, "is_polar": false, "nearest_neighbours_Å": {"Pd–Pd": 2.81, "Yb–Pd": 2.86, "Pd–Cd": 2.95}, "neighbours": {"Yb": "6 Pd (2 at 2.86 and 4 at 2.98 Å), 4 Cd at 3.39 Å and 1 Yb at 3.59 Å", "Pd": "1 Pd at 2.81 Å, 6 Yb (2 at 2.86 and 4 at 2.98 Å) and 2 Cd at 2.95 Å", "Cd": "4 Pd at 2.95 Å and 8 Yb at 3.39 Å"}, "shortest_distances_of_other_pairs_Å": {"Cd–Cd": 3.83}, "lowest_mixture_of_other_formulas": [{"formula": "YbPdCd", "space_group": "Pnma", "share_of_atoms": 0.6, "formation_energy_eV_per_atom": -0.696, "structure_is_by_analogy": true}, {"formula": "YbPd", "space_group": "Cmcm", "share_of_atoms": 0.4, "formation_energy_eV_per_atom": -0.841, "structure_is_by_analogy": true}], "energy_above_that_mixture_meV_per_atom": 5}, "structure": {"cell": {"a": 7.536, "c": 3.828}, "sites": [["Yb", "4g", 0.1684, 0.6684, 0], ["Pd", "4h", 0.3681, 0.8681, 0.5], ["Cd", "2b", 0, 0, 0.5]], "relaxed_in": "r²SCAN", "before_relaxation": {"source": "a calculated one from the Materials Project", "space_group": "P4/mbm", "cell": {"a": 7.495, "c": 3.947}, "sites": [["Yb", "4g", 0.1662, 0.6662, 0], ["Pd", "4h", 0.3661, 0.8661, 0.5], ["Cd", "2b", 0, 0, 0.5]]}}, "notes_on_the_results": {"notes": ["The values with spin–orbit coupling rest on a further run, with no atom moved. All the others leave it out. In our tests on six compounds, our DFT code and VASP differed by 0.01 eV per atom on average in the coupling's effect on the formation energy. The states vary steeply with energy near the Fermi level, so their average can be far from the density at that level itself.", "The YbPd in the mixture lies 16 meV per atom below a measured form, which is in space group Pm-3m (COD 1539278).", "Another structure of this formula, one built by analogy with a form of Ca₂Pd₂Cd, in space group Immm, lies 4 meV per atom below the crystal, which counts as a tie, and has nearly the same volume.", "The relaxed crystal is itself among the listed phases, one from the Materials Project, and the Materials Project or the COD lists a sample in its space group.", "The magnetic order is undecided, since the lowest states are too close to rank with confidence. One of them has a net moment of 0.5 μB per formula unit, and the values are for another.", "This is the lowest state found from 12 collinear starts. The list's distances and energies, per Yb, are from rougher runs with fewer k-points, on the structure relaxed from parallel spins. With the full k-points, and relaxed only where that promised a gain, this state lies 1.0 meV per Yb below parallel spins. Relaxing this order promised next to no gain, so its structure is the one to which the parallel start relaxed. The list leaves out further states, from −0.3 up."]}, "run_times": {"relaxation_and_ground_state": ["Our DFT code, r²SCAN single point, 12 runs (10 atoms): from 17 s (160 k-points, light settings) to 8.4 min (160 k-points, spin-polarised, light settings) on 4 vCPUs (AMD EPYC), summing to 32 min.", "Our DFT code, r²SCAN single point, 16 runs (spin-polarised): from 36 s (20 atoms, 96 k-points, light settings) to 26 min (10 atoms, 512 k-points) on 16 vCPUs (AMD EPYC), summing to 58 min.", "Our DFT code, r²SCAN single point (20 atoms, 256 k-points, spin-polarised): 5.7 min on 32 vCPUs (AMD EPYC).", "Our DFT code, r²SCAN relaxation, 4 runs (10 atoms): from 21 s (180 k-points, 2 steps) to 3.7 min (400 k-points, spin-polarised, 5 steps) on 16 vCPUs (AMD EPYC), summing to 6.1 min.", "Our DFT code, r²SCAN single point with band energies (10 atoms, 216 k-points, bands at 128 k-points): 22 s on 16 vCPUs (AMD EPYC).", "Our DFT code, r²SCAN single point with density of states (10 atoms, 108 k-points, 864-point k-mesh for the density of states): 44 s on 4 vCPUs (AMD EPYC).", "Our DFT code, r²SCAN+SOC single point with density of states (10 atoms, 108 k-points, 864-point k-mesh for the density of states): 3.4 min on 16 vCPUs (AMD EPYC).", "Together these used 23 vCPU-hours."]}}